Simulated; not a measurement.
{"formula": "FePd3", "space_group": "P6_3/mmc", "property": "plasma frequency and Fermi velocity", "method": {"name": "r²SCAN", "program": "The DFT code and BoltzTraP2 26.3.1", "known_error": "In our tests on 28 metals, its plasma frequencies missed the measured ones by 13% in the median and were mostly too high, most of all in the magnets Fe and FeSn, at 1.7 and 2.6 times the measured."}, "notes": ["BoltzTraP2 interpolated the bands from 16674 irreducible k-points. The sums over the Fermi surface are at 300 K, without spin–orbit coupling. The plasma frequency is Drude's, unscreened. All electrons are taken to have one mean free path λ, which isn't calculated. Correlations that make electrons heavier are left out.", "These are the figures of the magnetic order that is given, and can change much with that order.", "The remaining notes are on the crystal's structure and ground state.", "r²SCAN puts the magnetic metals Cr, Fe and Co too low in energy beside many of their compounds, so one that has been made can seem unstable, most of all where that element is among its competing phases.", "r²SCAN can give a metal moments that are too large, or that the real one lacks, and can choose the wrong order."], "caution": "The crystal's structure or ground state is in some doubt; see the notes after the results.", "structure": {"cell": {"a": 5.496, "c": 4.402}, "sites": [["Fe", "2c", "1/3", "2/3", 0.25], ["Pd", "6h", 0.831, 0.662, 0.25]], "relaxed_in": "r²SCAN", "starting_structure": "a calculated one from the Alexandria database"}, "values": {"plasma_frequency_eV": 4.78, "rms_fermi_velocity_1e5_m_per_s": 5.05, "resistivity_times_mean_free_path_1e-16_ohm_m2": 14.8, "lowest_plasma_frequency_eV": 4.27, "highest_plasma_frequency_eV": 5.01, "resistivity_times_mean_free_path_along_best_axis_1e-16_ohm_m2": 13.8, "resistivity_times_mean_free_path_along_worst_axis_1e-16_ohm_m2": 17.3, "spin_polarisation_of_current_percent": 67}, "ground_state": {"method": "r²SCAN", "program": "dft", "energy_above_hull_meV_per_atom": 10, "magnetic_order": "ferromagnetic"}, "notes_on_the_results": {"notes": ["The plasma frequency is 5.01 eV in the ab plane and 4.27 along c, with a root mean square of 4.78.", "The resistivity times λ is 13.8 × 10⁻¹⁶ Ω m² in the ab plane and 17.3 along c, with a harmonic mean of 14.8.", "The mean plasma frequency is 4.37 eV for the majority spin and 1.93 eV for the minority spin, which add in squares. In these sums the two spins have 0.13 and 0.36 states per eV and atom, with root-mean-square velocities of 8.88 and 2.38 × 10⁵ m/s. With one relaxation time, the current's spin polarisation is 67%, in favour of the majority spin.", "The remaining notes are on the crystal's structure and ground state.", "Another structure of this formula, one from the Materials Project in space group Pm-3m, lies 8 meV per atom below the crystal."]}, "run_times": {"this_property": ["r²SCAN single point with band energies, 69 runs (8 atoms, 891 k-points, spin-polarised): from 13 s (bands at 325 k-points) to 27 s (bands at 320 k-points) on 16 vCPUs, summing to 23 min.", "BoltzTraP2, band interpolation and Boltzmann transport, 5 runs (8 atoms, 17 bands): from 34 s (72 irreducible k-points) to 96 s (2,268 irreducible k-points) on 4 vCPUs (AMD EPYC), summing to 4.3 min.", "BoltzTraP2, band interpolation and Boltzmann transport, 2 runs (8 atoms, 17 bands): 5.7 min (6,240 irreducible k-points) and 34 min (16,674 irreducible k-points) on 32 vCPUs.", "Together these used 28 vCPU-hours."]}}